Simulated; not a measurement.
{"formula": "La5Pt2", "space_group": "C2/c", "property": "orbital make-up of the electronic states", "method": {"name": "r²SCAN, with Löwdin's projections of the states", "program": "our DFT code", "known_error": "In our tests on 61 crystals, our DFT code and VASP agreed within 0.05 eV on a centre and 1 point on a share nine times in ten, but another choice of orbitals often changes a share by 10 to 60% of itself, and typically moves a centre by 0.1 eV, or by 0.3 for an early metal's d and 0.7 for a metal's p."}, "notes": ["Our DFT code projects the states on free atoms' orbitals, made orthogonal by Löwdin's method, and our own script averages over energy, so counts and shares are approximate.", "A shell's centre is the mean energy of the middle 80% of its filled states, over all its element's atoms, and its marks are the means around their 10% and 90% points. Its count includes its share of the bonds, so a formally empty shell has one too.", "Energies are from the Fermi level, and states are counted down to −12 eV, or −17 for La 5d. A shell may have gaps between its marks, so its centre is a mean and needn't be a level. Weight in a distant band can pull a mark far out, and the centre too.", "Densities of states are of both spins, and are converged to about 5%, except beside narrow peaks and in dips. Those at the Fermi level are averaged over about 0.1 eV, so beside a steep edge they take in its tail.", "The rest of the states lies in shells that aren't named, such as most elements' outer s, or in no orbital, as between the atoms. Most metals' empty p shells aren't projected on, so their neighbours' counts and shares take in part of that weight.", "The d shell of La is wide enough to take in part of the neighbours' states, so its weight in the filled states and at the Fermi level can be too high.", "The f shell of La is empty in the free atom, so its count is mixed in from other states, and its weight in the filled states and at the Fermi level depends much on the projection.", "These states are calculated without spin–orbit coupling, which would split Pt 5d."], "caution": "The crystal's structure or ground state is in some doubt; see the notes after the results.", "structure": {"cell": {"a": 17.659, "b": 6.857, "c": 7.366, "beta": 96.7}, "sites": [["La", "4e", 0, 0.0719, 0.25], ["La", "8f", 0.0934, 0.3966, 0.9239], ["La", "8f", 0.2172, 0.0665, 0.3234], ["Pt", "8f", 0.1099, 0.1952, 0.5807]], "relaxed_in": "r²SCAN", "starting_structure": "a calculated one from the Open Quantum Materials Database"}, "values": {"filled_shells": {"La 5d": {"electrons_per_atom": 2.2, "centre_eV": -1.61, "lower_mark_eV": -4.0, "upper_mark_eV": -0.2}, "La 4f": {"electrons_per_atom": 0.1, "centre_eV": -1.86, "lower_mark_eV": -3.9, "upper_mark_eV": -0.1}, "Pt 5d": {"electrons_per_atom": 8.8, "centre_eV": -3.67, "lower_mark_eV": -4.0, "upper_mark_eV": -3.3}}, "states_at_the_fermi_level_per_eV_per_atom": 1.09, "mean_states_per_eV_per_atom_in_ranges_from_the_fermi_level": {"−1.5 to 0 eV": 0.91, "−0.3 to 0 eV": 1.04, "0 to 0.3 eV": 1.13, "0 to 1.5 eV": 1.47}, "shares_at_the_fermi_level_percent": {"La 5d": 74, "La 4f": 8, "Pt 5d": 4, "the rest": 14}, "states_at_the_fermi_level_per_eV_per_atom_of_its_element": {"La 5d": 1.13, "La 4f": 0.12, "Pt 5d": 0.15}}, "ground_state": {"method": "r²SCAN", "program": "our DFT code", "energy_above_hull_meV_per_atom": 16, "magnetic_order": "ferromagnetic", "kind_of_order_is_decided_in_this_method": false}, "notes_on_the_results": {"notes": ["Within 1.5 eV of the Fermi level the density of states, per eV and atom and averaged over about 0.1 eV, is highest (2.23) at the upper end of that range. Within 1.5 eV of the Fermi level it is lowest (0.69) at the lower end of that range.", "The remaining notes are on the crystal's structure and ground state.", "The magnetic order is undecided, since a rougher run with opposed spins, which are slight within the atomic spheres, ended near or below parallel spins and wasn't followed up. DFT often gives a metal weak moments that the real one lacks, so this one's may not be real."]}, "run_times": {"this_property": ["Our DFT code, r²SCAN single point with density of states, 2 runs (14 atoms, 1,089-point k-mesh for the density of states, spin-polarised): 8.4 min (180 k-points) and 25 min (648 k-points) on 32 vCPUs."]}}